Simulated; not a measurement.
{"formula": "AgAuZn4", "space_group": "C2/m", "property": "Bader charges", "method": {"name": "r²SCAN, with Bader's analysis of the density", "program": "our DFT code", "known_error": "In our tests on over 100 crystals, our DFT code's and VASP's mean charges of an element differed by 0.01 e in the median, and by about 0.3 e at most, in perchlorates, where our DFT code's match a calculation with all the electrons."}, "notes": ["A Bader charge is not an oxidation state: in a salt it's usually smaller, and in an alloy it also counts how the atoms share the space.", "Our own script averages the atoms' charges, and gives any maximum of the density on a bond between two like atoms of a non-metal or metalloid to those atoms.", "Electrons between the atoms, as in an electride, count as an atom's unless the density has a maximum there.", "The values leave out spin–orbit coupling."], "caution": "The crystal's structure or ground state is in some doubt; see the notes after the results.", "values": {"mean_charges_e": {"Ag": -0.17, "Au": -0.61, "Zn": 0.19}, "mean_basin_volumes_Å3": {"Ag": 17.1, "Au": 19.8, "Zn": 13.5}}, "structure": {"cell": {"a": 11.264, "b": 2.888, "c": 5.77, "beta": 104.86}, "sites": [["Ag", "2a", 0, 0, 0], ["Au", "2c", 0, 0, 0.5], ["Zn", "4i", 0.3267, 0, 0.1651], ["Zn", "4i", 0.329, 0, 0.6626]], "relaxed_in": "r²SCAN", "starting_structure": "a calculated one from the Alexandria database"}, "ground_state": {"method": "r²SCAN", "program": "our DFT code", "energy_above_hull_meV_per_atom": 64, "magnetic_order": "none"}, "notes_on_the_results": {"notes": ["The remaining notes are on the crystal's structure and ground state.", "Started from a learned potential's guess instead, DFT relaxes the crystal into another form, with space group C2/m and 15.06 Å³ per atom, which is 21 meV per atom lower, and which the energy above the hull doesn't count."]}, "run_times": {"this_property": ["Our DFT code, r²SCAN single point with Bader charges (6 atoms, 972 k-points): 68 s on 4 vCPUs (Intel Xeon)."]}}